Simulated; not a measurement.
{"formula": "Ba3RuO6", "space_group": "P2_1/c", "property": "Bader charges", "method": {"name": "r²SCAN, with Bader's analysis of the density", "program": "our DFT code", "known_error": "In our tests on over 100 crystals, our DFT code's and VASP's mean charges of an element differed by 0.01 e in the median, and by about 0.3 e at most, in perchlorates, where our DFT code's match a calculation with all the electrons."}, "notes": ["Sites are numbered by element in the order of the structure's list, and are given only where an element's atoms differ by 0.05 e or more.", "A Bader charge is not an oxidation state: in a salt it's usually smaller, and in an alloy it also counts how the atoms share the space.", "Our own script averages the atoms' charges, and gives any maximum of the density on a bond between two like atoms of a non-metal or metalloid to those atoms.", "The remaining notes are on the crystal's structure and ground state.", "r²SCAN can choose the wrong magnetic order, or give one to a crystal that really has none."], "caution": "The crystal's structure or ground state is in some doubt; see the notes after the results.", "values": {"mean_charges_e": {"Ba": 1.57, "Ru": 2.27, "O": -1.16}, "charges_of_unlike_sites_e": {"Ba1": 1.54, "Ba2": 1.59, "O1": -1.14, "O2": -1.19, "O3": -1.16}, "mean_basin_volumes_Å3": {"Ba": 23.7, "Ru": 9.3, "O": 14.4}}, "structure": {"cell": {"a": 6.272, "b": 6.115, "c": 10.46, "beta": 123.67}, "sites": [["Ba", "2a", 0, 0, 0], ["Ba", "4e", 0.2732, 0.0251, 0.7568], ["Ru", "2d", 0.5, 0, 0.5], ["O", "4e", 0.2069, 0.0136, 0.294], ["O", "4e", 0.324, 0.7034, 0.0553], ["O", "4e", 0.3666, 0.2403, 0.553]], "relaxed_in": "r²SCAN", "starting_structure": "a calculated one from the Alexandria database"}, "ground_state": {"method": "r²SCAN", "program": "our DFT code", "energy_above_hull_meV_per_atom": 57, "magnetic_order": "antiferromagnetic"}, "notes_on_the_results": {"notes": ["The remaining notes are on the crystal's structure and ground state.", "Without a U, the gap in r²SCAN of a compound with moments on an open d shell can be several times too narrow.", "The ground state leaves out spin–orbit coupling, which is strong on Ru, and can change or remove the moments, and with them the order and any gap."]}, "run_times": {"this_property": ["Our DFT code, r²SCAN single point with Bader charges (40 atoms, 140 k-points, spin-polarised): 2.3 min on 16 vCPUs (AMD EPYC)."]}}